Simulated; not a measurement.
{"formula": "Lu2GeBr2", "space_group": "R-3m", "property": "band gap", "method": {"name": "HSE06, without phonons or spin–orbit coupling, but for the values that name the coupling", "program": "dft", "known_error": "In our tests on 27 semiconductors to which it gave under 1 eV, HSE06 missed the measured gap by 0.2 eV on average."}, "notes": ["In our tests on 16 gaps under 4 eV, HSE06 with the coupling was 0.2 eV narrower than measured on average, and it can be 1 eV narrower in an ionic crystal.", "Coordinates of k are in the reciprocal axes of the conventional cell."], "structure": {"cell": {"a": 4.015, "c": 28.963}, "sites": [["Lu", "6c", 0, 0, 0.3863], ["Ge", "3a", 0, 0, 0], ["Br", "6c", 0, 0, 0.2205]], "relaxed_in": "r²SCAN+rVV10", "starting_structure": "a calculated one, made by putting other elements into a structure from the Materials Project or the Crystallography Open Database and relaxing it with the learned potential PET-OMat"}, "values": {"band_gap_eV": 0.52, "gap_type": "indirect", "valence_top_at": "Γ", "conduction_bottom_at": "zone-boundary point k = (0, 0.5, 1)", "least_direct_gap_eV": 1.1, "least_direct_gap_at": "zone-boundary point k = (0.5, 0, 0.5)", "band_gap_with_spin_orbit_eV": 0.47}, "ground_state": {"method": "r²SCAN+rVV10", "program": "dft", "energy_above_hull_meV_per_atom": 0, "band_gap_eV": 0.3, "magnetic_order": "none"}, "notes_on_the_results": {"notes": ["The gap with spin–orbit coupling is HSE06's, less the 0.05 eV that the coupling takes from the gap in r²SCAN on this structure."]}, "run_times": {"this_property": ["HSE06 single point with band energies (5 atoms, 121 k-points, bands at 3 k-points): 14 s on 16 vCPUs (AMD EPYC).", "r²SCAN single point, 2 runs (5 atoms): 5 s (100 k-points) and 6 s (392 k-points) on 4 vCPUs.", "r²SCAN single point with band energies, 2 runs (5 atoms, 200 k-points): 6 s (bands at 20 k-points) and 11 s (bands at 104 k-points) on 4 vCPUs (Intel Xeon).", "r²SCAN+SOC single point with band energies (5 atoms, 121 k-points, with a search for the band edges over many further k-points): 12 s on 16 vCPUs (Intel Xeon).", "Together these used 8.8 vCPU-minutes.", "Of these, the runs added for a study of the band edges with spin–orbit coupling (methods run: r²SCAN, r²SCAN+SOC) used 5.1 vCPU-minutes.", "A calculation may also rest on runs that weren't added for it."]}}